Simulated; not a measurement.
{"material": "amorphous Si₆₁Ca₃₉ oxynitride with 45% N", "family": "silicate glasses and oxynitrides", "design": {"base": "Si", "second": "Ca", "second_percent": 39, "third": null, "third_percent": 0, "fourth": null, "fourth_percent": 0, "nitrogen": 45}, "nominal_atomic_percent": {"Ca": 16.85, "N": 25.56, "O": 31.23, "Si": 26.36}, "method": "One cell of this glass, which learned potentials quenched from the melt and DFT then relaxed. One cell's values scatter about the glass's. Springs kept the hot anions from pairing. So fast a quench leaves more disorder than a real glass has, and the composition may really crystallise or unmix. VASP then calculated the cells in r²SCAN+rVV10 at one k-point, without spin. A learned potential proposes how the ions follow a strain or a field, and directions in which it slides are pinned. That can leave one cell's modulus a fifth too high. The moduli are Voigt's averages, an upper bound. Neighbours are counted within 1.32 times the cation's usual distance to its three nearest anions, and their means are over the cations. The mean bond length averages each kind of bond's median. The formation energy is from the elements' crystals and molecules, with no correction. The electrons' responses are plain r²SCAN's. The spectrum is of independent electrons on a finer mesh, with the empty bands raised by HSE06's shift. Tauc's line is fitted where α is 30,000 to 200,000 per cm, and no gap is given where it ends well below the cells' lowest transitions. The index is at 633 nm, from ε∞ in a finite field, with that spectrum's dispersion.", "check_against_measurements": {"summary": "Against measurements on dense films and bulk glasses of oxides and oxynitrides, this method's mean error, and its root-mean-square error in a change, were: density 1% low and 5% (45 cases); Young's modulus 18% low and 21% (29 cases); index 1% high and 3% (34 cases); dielectric constant κ 3% low and 37% (76 cases); Tauc gap 13% low and 23% (31 cases, and 1 with no value). Over amorphous materials of all sorts, they were 1% high and 2% for 50 bond lengths, and 1% high and 13% for 53 coordination numbers. No formation energy or thermal conductivity was compared.", "properties": {"density": {"bar": "met", "least_change_taken_as_resolved": "12%"}, "Young's modulus": {"bar": "missed, with an error in a change of 21% (23% among films), against a bar of 11% and 64% for predicting no change", "least_change_taken_as_resolved": "26%"}, "refractive index": {"bar": "missed, with an error in a change of 4.1% among films, against a bar of 3.5% and 19% for predicting no change", "least_change_taken_as_resolved": "7%"}, "dielectric constant κ": {"bar": "missed, with an error in a change of 37% (45% among films), against a bar of 15% and 90% for predicting no change", "least_change_taken_as_resolved": "45%"}, "Tauc gap": {"bar": "missed, with an error in a change of 23%, against a bar of 9% and 39% for predicting no change", "least_change_taken_as_resolved": "26%"}, "mean bond length": {"bar": "missed, with an error in a change of 2.7% among films, against a bar of 2% and 22% for predicting no change", "least_change_taken_as_resolved": "4%"}, "mean coordination number": {"bar": "missed, with an error in a change of 13% (15% among films), against a bar of 10% and 69% for predicting no change", "least_change_taken_as_resolved": "17%"}}}, "atoms_in_the_cell": {"Ca": 17, "N": 26, "O": 32, "Si": 27}, "density_g_per_cm3": 2.892, "youngs_modulus_gpa": 113.47, "mean_coordination": 4.795, "mean_bond_length_angstrom": 2.06, "formation_energy_ev_per_atom": -2.304, "static_dielectric_constant": 10.178, "refractive_index": 1.817, "tauc_gap_ev": 5.204, "bulk_modulus_gpa": 83.808, "shear_modulus_gpa": 44.521, "electronic_dielectric_constant": 3.221, "hse06_gap_between_levels_at_gamma_ev": 4.014, "failures": [], "structure_from_the_learned_potential": {"cubic_cell_side_angstrom": 11.035, "positions_angstrom": {"Ca": [[9.864, 3.269, 0.987], [9.322, 4.233, 5.843], [8.045, 5.434, 3.053], [5.61, 4.121, 0.238], [3.374, 0.368, 7.089], [2.287, 7.183, 1.644], [0.218, 2.786, 8.754], [5.541, 9.144, 1.2], [4.599, 3.941, 4.052], [7.887, 9.548, 3.584], [3.006, 7.129, 5.253], [6.439, 2.047, 6.596], [5.746, 0.838, 9.576], [2.808, 10.752, 3.705], [10.815, 0.705, 5.829], [2.282, 5.582, 8.954], [7.251, 9.022, 8.376]], "N": [[5.376, 0.215, 5.404], [2.337, 3.582, 7.566], [9.145, 7.991, 7.529], [0.42, 10.509, 3.735], [6.923, 8.593, 5.761], [4.504, 4.825, 8.863], [2.775, 0.865, 1.256], [7.226, 10.904, 0.102], [7.923, 2.192, 1.701], [1.113, 2.827, 10.95], [7.951, 6.231, 5.483], [4.129, 10.043, 10.355], [1.115, 9.341, 6.085], [9.534, 9.924, 9.887], [9.504, 7.068, 10.136], [9.808, 8.192, 4.709], [1.272, 10.833, 10.688], [9.214, 4.351, 9.549], [0.522, 8.671, 8.892], [3.509, 3.565, 1.426], [6.252, 10.993, 2.658], [6.708, 2.352, 4.268], [5.268, 9.867, 7.766], [10.851, 0.386, 8.252], [9.17, 0.868, 3.906], [9.904, 6.856, 2.113]], "O": [[2.858, 9.357, 1.619], [8.022, 5.784, 0.54], [4.166, 8.962, 5.309], [4.274, 1.661, 3.296], [4.466, 7.267, 1.894], [0.002, 1.284, 1.717], [1.927, 3.767, 4.739], [9.162, 1.783, 9.674], [2.794, 9.333, 8.142], [6.961, 6.195, 9.203], [4.807, 3.749, 6.266], [7.878, 0.152, 8.0], [5.55, 6.608, 7.005], [0.037, 2.95, 6.416], [5.911, 5.091, 2.453], [9.086, 3.604, 3.65], [11.029, 5.592, 4.27], [9.491, 10.265, 1.724], [0.909, 4.172, 2.208], [1.963, 5.469, 0.139], [5.36, 1.733, 0.811], [8.052, 8.496, 0.687], [8.302, 2.976, 7.424], [2.582, 5.795, 3.458], [6.863, 7.584, 2.839], [2.024, 1.41, 5.714], [5.243, 6.452, 4.505], [4.516, 2.024, 8.146], [0.987, 7.897, 3.662], [6.772, 2.942, 9.67], [4.686, 7.564, 9.237], [1.947, 6.983, 7.254]], "Si": [[5.405, 6.184, 8.57], [1.52, 8.517, 7.479], [8.405, 5.739, 9.901], [8.648, 7.752, 5.953], [4.073, 3.562, 7.711], [6.828, 0.966, 1.358], [3.956, 1.992, 1.673], [9.938, 8.191, 8.956], [4.235, 9.158, 8.91], [8.232, 3.07, 9.04], [5.565, 6.63, 2.83], [0.283, 10.291, 9.441], [8.998, 7.146, 0.774], [0.328, 9.123, 4.656], [6.39, 6.899, 5.638], [9.229, 0.379, 8.813], [1.972, 4.011, 0.851], [2.841, 10.379, 0.371], [5.757, 0.978, 3.948], [5.445, 9.673, 6.026], [8.197, 2.229, 3.412], [1.232, 1.291, 0.596], [1.65, 2.948, 6.146], [1.343, 4.802, 3.649], [8.606, 10.026, 0.363], [10.294, 0.26, 2.809], [10.583, 7.055, 3.598]]}}, "structure_relaxed_by_dft": {"cubic_cell_side_angstrom": 10.997, "positions_angstrom": {"Ca": [[9.828, 3.276, 1.002], [9.284, 4.201, 5.817], [8.025, 5.375, 3.03], [5.592, 4.119, 0.241], [3.337, 0.35, 7.065], [2.287, 7.172, 1.646], [0.208, 2.788, 8.716], [5.51, 9.113, 1.187], [4.563, 3.94, 4.041], [7.851, 9.519, 3.579], [3.032, 7.078, 5.246], [6.402, 2.054, 6.578], [5.709, 0.848, 9.538], [2.828, 10.711, 3.721], [10.775, 0.69, 5.804], [2.252, 5.578, 8.932], [7.22, 8.996, 8.379]], "N": [[5.354, 0.231, 5.394], [2.311, 3.576, 7.544], [9.109, 7.972, 7.507], [0.444, 10.479, 3.709], [6.894, 8.564, 5.744], [4.476, 4.807, 8.851], [2.761, 0.873, 1.259], [7.193, 10.867, 0.085], [7.9, 2.187, 1.692], [1.108, 2.829, 10.904], [7.922, 6.203, 5.459], [4.122, 10.022, 10.327], [1.113, 9.356, 6.079], [9.494, 9.875, 9.847], [9.478, 7.035, 10.112], [9.777, 8.177, 4.697], [1.265, 10.787, 10.667], [9.206, 4.324, 9.505], [0.531, 8.622, 8.872], [3.498, 3.575, 1.417], [6.231, 10.965, 2.651], [6.698, 2.363, 4.259], [5.253, 9.857, 7.75], [10.827, 0.392, 8.233], [9.124, 0.832, 3.892], [9.867, 6.82, 2.108]], "O": [[2.887, 9.332, 1.644], [7.98, 5.742, 0.536], [4.142, 8.943, 5.303], [4.263, 1.674, 3.29], [4.474, 7.207, 1.821], [10.977, 1.286, 1.704], [1.933, 3.75, 4.712], [9.126, 1.767, 9.654], [2.788, 9.287, 8.12], [6.95, 6.169, 9.148], [4.781, 3.752, 6.25], [7.855, 0.147, 7.957], [5.495, 6.583, 6.965], [0.029, 2.93, 6.378], [5.9, 5.048, 2.441], [9.1, 3.569, 3.629], [10.988, 5.577, 4.272], [9.461, 10.202, 1.712], [0.893, 4.164, 2.197], [1.944, 5.474, 0.141], [5.338, 1.73, 0.801], [7.989, 8.457, 0.668], [8.285, 2.946, 7.389], [2.586, 5.776, 3.439], [6.857, 7.547, 2.823], [2.023, 1.401, 5.686], [5.216, 6.435, 4.468], [4.475, 2.012, 8.115], [0.997, 7.872, 3.66], [6.742, 2.938, 9.622], [4.7, 7.55, 9.22], [1.923, 6.946, 7.201]], "Si": [[5.385, 6.16, 8.537], [1.51, 8.485, 7.448], [8.388, 5.706, 9.859], [8.613, 7.724, 5.937], [4.043, 3.558, 7.695], [6.802, 0.967, 1.345], [3.937, 2.002, 1.669], [9.906, 8.157, 8.932], [4.226, 9.135, 8.888], [8.21, 3.052, 9.006], [5.555, 6.592, 2.796], [0.294, 10.247, 9.408], [8.951, 7.116, 0.778], [0.341, 9.103, 4.645], [6.362, 6.871, 5.611], [9.203, 0.37, 8.782], [1.962, 4.01, 0.845], [2.837, 10.349, 0.388], [5.74, 0.991, 3.939], [5.429, 9.653, 6.016], [8.18, 2.208, 3.402], [1.221, 1.295, 0.595], [1.645, 2.937, 6.119], [1.337, 4.79, 3.636], [8.564, 9.982, 0.357], [10.26, 0.244, 2.794], [10.542, 7.039, 3.592]]}}, "run_times": ["melt and quench on the learned potential PET-MAD-S 1.6, 4 runs (101 to 102 atoms): 6,969 to 6,998 s each on 4 vCPUs (AMD EPYC).", "r²SCAN+rVV10 relaxation in VASP, 6 runs (101 to 102 atoms): 262 to 401 s each on 16 vCPUs (AMD EPYC, Intel Xeon).", "r²SCAN response to a field in VASP, 4 runs (101 to 102 atoms): 748 to 1,937 s each on 16 vCPUs (AMD EPYC, Intel Xeon).", "r²SCAN+rVV10 force constants in VASP, 4 runs (101 to 102 atoms): 444 to 757 s each on 16 vCPUs (AMD EPYC).", "r²SCAN+rVV10 elastic constants in VASP, 6 runs (101 to 102 atoms): 584 to 2,048 s each on 16 vCPUs (AMD EPYC).", "HSE06 levels in VASP, 4 runs (101 to 102 atoms): 127 to 223 s each on 16 vCPUs (AMD EPYC).", "r²SCAN optical spectrum in VASP, 4 runs (101 to 102 atoms): 443 to 686 s each on 16 vCPUs (AMD EPYC).", "melt and quench on the learned potential PET-MAD-S 1.6 (with VASP's single points, to correct its pressure), 2 runs (102 atoms): 3,510 to 3,554 s each on 4 vCPUs (Intel Xeon)."]}